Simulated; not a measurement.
{"formula": "La3Pd2PtIn3", "space_group": "P-62m", "property": "relaxed structure and formation energy", "method": {"name": "r²SCAN", "program": "dft", "known_error": "On alloys and other crystals with few anions or none in our tests, it missed measured formation enthalpies by 0.05 eV per atom and volumes by 1.5% on average. Its competing phases and elements may have used any of our builds. Put on one zero, their energies agreed within 0.13 meV per atom in nine of ten, but about one magnetic run in fifty ended in another state."}, "notes": ["A learned potential took the relaxation's first steps, and DFT finished it. No distortion of lower symmetry was looked for, except any that an order of spins or orbitals brings, so the crystal may be unstable against one.", "The values with spin–orbit coupling rest on a further run, with no atom moved. All the others leave it out.", "The hull is built from a list of measured and predicted phases of these elements, in the same method. Most of those were relaxed by a learned potential and then loosely by DFT, which in a few left the potential's cell as it was.", "In our tests the cohesive energies of 22 transition metals missed by 0.4 eV per atom on average, and a compound carries its elements' errors in proportion.", "The states at the Fermi level are averaged over about 0.1 eV.", "The formation energy is relative to double hcp La, fcc Pd (ferromagnetic in r²SCAN, unlike the real metal; the moments lower that metal by about 10 meV per Pd atom), fcc Pt and tetragonal In.", "Our list of phases has no other structure of this formula, so none was compared."], "values": {"formation_energy_eV_per_atom": -0.943, "energy_above_hull_meV_per_atom": 24, "cohesive_energy_eV_per_atom": 4.6, "band_gap_eV": 0.0, "states_at_fermi_level_per_eV_per_atom": 0.9, "unenhanced_sommerfeld_coefficient_mJ_per_K2_per_mol_of_atoms": 2.11, "density_g_per_cm3": 8.93, "volume_Å3_per_atom": 24.16, "magnetic_order": "none", "formation_energy_with_spin_orbit_eV_per_atom": -0.94, "band_gap_with_spin_orbit_eV": 0.0, "states_at_fermi_level_with_spin_orbit_per_eV_per_atom": 0.85, "dimensions_of_bonding": 3, "is_polar": false, "nearest_neighbours_Å": {"Pt–In": 2.83, "Pd–In": 2.98, "La–Pd": 3.14}, "neighbours": {"La": "4 Pd at 3.14 Å, 1 Pt at 3.19 Å and 6 In (2 at 3.38 and 4 at 3.47 Å)", "Pd": "3 In at 2.98 Å and 6 La at 3.14 Å", "Pt": "6 In at 2.83 Å and 3 La at 3.19 Å", "In": "2 Pt at 2.83 Å, 2 Pd at 2.98 Å, 2 In at 3.32 Å and 6 La (2 at 3.38 and 4 at 3.47 Å)"}, "lowest_mixture_of_other_formulas": [{"formula": "LaPdIn", "space_group": "P-62m", "share_of_atoms": 0.5, "formation_energy_eV_per_atom": -0.886, "structure_is_from": "OQMD"}, {"formula": "La3PdPt2In3", "space_group": "P-62m", "share_of_atoms": 0.5, "formation_energy_eV_per_atom": -1.047, "structure_is_from": "OQMD"}], "energy_above_that_mixture_meV_per_atom": 24}, "structure": {"cell": {"a": 7.762, "c": 4.168}, "sites": [["La", "3f", 0.4106, 0, 0], ["Pd", "2d", "1/3", "2/3", 0.5], ["Pt", "1a", 0, 0, 0], ["In", "3g", 0.7534, 0, 0.5]], "relaxed_in": "r²SCAN", "before_relaxation": {"source": "a calculated one from the Open Quantum Materials Database", "space_group": "P-62m", "cell": {"a": 7.763, "c": 4.201}, "sites": [["La", "3f", 0.4097, 0, 0], ["Pd", "2d", "1/3", "2/3", 0.5], ["Pt", "1a", 0, 0, 0], ["In", "3g", 0.7517, 0, 0.5]]}}, "notes_on_the_results": {"notes": ["No lower state came from starting with parallel or opposed spins."]}, "run_times": {"relaxation_and_ground_state": ["The learned potential PET-MAD, first guess at the structure, which DFT may not use (9 atoms): 13 s on 4 vCPUs (AMD EPYC).", "r²SCAN single point, 13 runs (9 atoms): from 12 s (324 k-points, light settings) to 44 s (225 k-points, spin-polarised, light settings) on 4 vCPUs (AMD EPYC), summing to 5.1 min.", "r²SCAN single point, 6 runs (18 atoms, spin-polarised, light settings): from 14 s (5×5×5 k-mesh) to 41 s (180 k-points) on 16 vCPUs (AMD EPYC), summing to 2.5 min.", "r²SCAN relaxation (9 atoms, 225 k-points, 4 steps): 31 s on 4 vCPUs (AMD EPYC).", "r²SCAN relaxation (9 atoms, 588 k-points, 7 steps): 25 s on 16 vCPUs (AMD EPYC).", "r²SCAN single point with band energies (9 atoms, 250 k-points, bands at 120 k-points): 15 s on 16 vCPUs (AMD EPYC).", "r²SCAN single point with density of states (9 atoms, 112 k-points, 896-point k-mesh for the density of states): 22 s on 4 vCPUs (AMD EPYC).", "r²SCAN+SOC single point with density of states (9 atoms, 112 k-points, 896-point k-mesh for the density of states): 27 s on 16 vCPUs (AMD EPYC).", "Together these used 82 vCPU-minutes."]}}